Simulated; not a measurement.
{"formula": "Ba2RuNbO6", "space_group": "Fm-3m", "property": "orbital make-up of the electronic states", "method": {"name": "r²SCAN, with Löwdin's projections of the states", "program": "our DFT code", "known_error": "In our tests on 61 crystals, our DFT code and VASP agreed within 0.05 eV on a centre and 1 point on a share nine times in ten, but another choice of orbitals often changes a share by 10 to 60% of itself, and typically moves a centre by 0.1 eV, or by 0.3 for an early metal's d and 0.7 for a metal's p."}, "notes": ["Our DFT code projects the states on free atoms' orbitals, made orthogonal by Löwdin's method, and our own script averages over energy, so counts and shares are approximate.", "A shell's centre is the mean energy of the middle 80% of its filled states, over all its element's atoms, and its marks are the means around their 10% and 90% points. Its count includes its share of the bonds, so a formally empty shell has one too.", "What a shell has below the lowest energy that is counted, as in the 2s bands of N, O and F, is left out, so its count can be short.", "Energies are from the Fermi level, and states are counted down to −12 eV, or −17 for Ba 5p. A shell may have gaps between its marks, so its centre is a mean and needn't be a level. Weight in a distant band can pull a mark far out, and the centre too.", "Densities of states are of both spins, and are converged to about 5%, except beside narrow peaks and in dips. Those at the Fermi level are averaged over about 0.1 eV, so beside a steep edge they take in its tail.", "The rest of the states lies in shells that aren't named, such as most elements' outer s, or in no orbital, as between the atoms. Most metals' empty p shells aren't projected on, so their neighbours' counts and shares take in part of that weight.", "The empty d shell of Ba is projected on for the shares, and not for the counts.", "The d shell of Ba is wide enough to take in part of the neighbours' states, so its weight at the Fermi level can be too high.", "These states are calculated without spin–orbit coupling, which would split Ba 5p.", "The remaining notes are on the crystal's structure and ground state.", "Without a U, r²SCAN can turn an insulating oxide or halide with moments into a metal.", "r²SCAN can give a metal moments that are too large, or that the real one lacks, and can choose the wrong order."], "caution": "The crystal's structure or ground state is in some doubt; see the notes after the results.", "values": {"filled_shells": {"Ba 5p": {"electrons_per_atom": 5.9, "centre_eV": -12.4, "lower_mark_eV": -12.7, "upper_mark_eV": -10.6}, "Ru 4d": {"electrons_per_atom": 6.2, "centre_eV": -2.93, "lower_mark_eV": -6.5, "upper_mark_eV": -0.3}, "Nb 4d": {"electrons_per_atom": 2.7, "centre_eV": -5.37, "lower_mark_eV": -7.1, "upper_mark_eV": -1.9}, "O 2p": {"electrons_per_atom": 5.0, "centre_eV": -4.37, "lower_mark_eV": -6.5, "upper_mark_eV": -2.6}}, "states_at_the_fermi_level_per_eV_per_atom": 0.35, "mean_states_per_eV_per_atom_in_ranges_from_the_fermi_level": {"−1.5 to 0 eV": 0.31, "−0.3 to 0 eV": 0.31, "0 to 0.3 eV": 0.29, "0 to 1.5 eV": 0.07}, "shares_at_the_fermi_level_percent": {"Ru 4d": 69, "O 2p": 25, "Ba 5d": 2, "Nb 4d": 2, "the rest": 2}, "states_at_the_fermi_level_per_eV_per_atom_of_its_element": {"Ba 5d": 0.037, "Ru 4d": 2.42, "Nb 4d": 0.07, "O 2p": 0.15}}, "structure": {"cell": {"a": 8.103}, "sites": [["Ba", "8c", 0.25, 0.25, 0.25], ["Ru", "4a", 0, 0, 0], ["Nb", "4b", 0.5, 0.5, 0.5], ["O", "24e", 0.2532, 0, 0]], "relaxed_in": "r²SCAN", "starting_structure": "a calculated one from the Alexandria database"}, "ground_state": {"method": "r²SCAN", "program": "our DFT code", "energy_above_hull_meV_per_atom": 11, "magnetic_order": "ferromagnetic"}, "notes_on_the_results": {"notes": ["Within 1.5 eV of the Fermi level the density of states, per eV and atom and averaged over about 0.1 eV, is highest (0.49) at −0.80 eV. It stays above half of that from −1.18 to −0.38 eV. Unaveraged, it is under 0.002, as in a gap or a very light band, from about +0.38 to +1.38 eV.", "The remaining notes are on the crystal's structure and ground state.", "The Ru ions lie on a symmetry axis and, by a rough count from the net moment, may have their d level partly filled. Uniform strains that split it led to no clearly lower state, but no run started from a Jahn–Teller distortion that alternates from ion to ion. So r²SCAN could have missed a gap that needs such a distortion, or an order of the orbitals or charges.", "The ground state leaves out spin–orbit coupling, which is strong on Ru, and can change or remove the moments, and with them the order and any gap."]}, "run_times": {"this_property": ["Our DFT code, r²SCAN single point with density of states, 2 runs (10 atoms, 8×8×8 k-mesh, 14×14×14 k-mesh for the density of states, spin-polarised): 17 s each on 16 vCPUs (AMD EPYC).", "Of these, the runs added for the analysis of the shells (methods run: r²SCAN) used 4.5 vCPU-minutes.", "Of these, the runs added for the analysis of the Fermi level (methods run: r²SCAN) used 4.5 vCPU-minutes.", "A calculation may also rest on runs that weren't added for it."]}}